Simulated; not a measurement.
{"formula": "Ca3CuAg", "space_group": "P2_1/m", "property": "electric field gradients and quadrupole couplings", "method": {"name": "r²SCAN", "program": "dft", "known_error": "In our tests on 74 crystals, 83 quadrupole couplings of various elements lay typically 10% from the measured ones, and within 25% four times in five, though small ones can be far off."}, "notes": ["The gradients are for atoms at rest. Vzz is the tensor's principal value of largest size. A coupling is the size of eQVzz/h, for the isotope's tabulated quadrupole moment Q (Stone, IAEA, INDC(NDS)-0833, 2021). A site's number counts its element's sites in the structure's order."], "caution": "Some of these results are doubtful; see the notes after them.", "structure": {"cell": {"a": 8.096, "b": 4.24, "c": 8.604, "beta": 109.14}, "sites": [["Ca", "2e", 0.0808, 0.25, 0.2332], ["Ca", "2e", 0.3092, 0.25, 0.9256], ["Ca", "2e", 0.6503, 0.25, 0.412], ["Cu", "2e", 0.0494, 0.25, 0.5693], ["Ag", "2e", 0.6415, 0.25, 0.7989]], "relaxed_in": "r²SCAN", "starting_structure": "a calculated one from the Alexandria database"}, "values": {"sites": {"Ca1": {"Vzz_1e21_V_per_m2": 1.58, "asymmetry": 0.23, "isotope": "43Ca", "quadrupole_coupling_size_MHz": 1.56, "highest_NQR_line_MHz": 0.332}, "Ca2": {"Vzz_1e21_V_per_m2": 1.38, "asymmetry": 0.63, "isotope": "43Ca", "quadrupole_coupling_size_MHz": 1.36, "highest_NQR_line_MHz": 0.279}, "Ca3": {"Vzz_1e21_V_per_m2": -1.56, "asymmetry": 0.94, "isotope": "43Ca", "quadrupole_coupling_size_MHz": 1.54, "highest_NQR_line_MHz": 0.298}, "Cu": {"Vzz_1e21_V_per_m2": -2.89, "asymmetry": 0.81, "Vzz_axis": "along b", "isotope": "63Cu", "quadrupole_coupling_size_MHz": 15.3, "highest_NQR_line_MHz": 8.48}, "Ag": {"Vzz_1e21_V_per_m2": -3.42, "asymmetry": 0.35}}}, "ground_state": {"method": "r²SCAN", "program": "dft", "energy_above_hull_meV_per_atom": 13, "magnetic_order": "none"}, "notes_on_the_results": {"notes": ["By Löwdin's projections, Cu's d orbitals hold 9.78 electrons, and dxy + dx²−y² − (dxz + dyz)/2 − dz² is +0.01, with z along the axis of Vzz. These counts move charge from anions to cations, so they compare only between sites with like neighbours, and to about 0.03 electron. A positive imbalance makes Vzz more positive, but uneven p orbitals, which aren't counted, often outweigh it.", "At Ca1, Ca2, Ca3 and Ag, a coarser mesh of k-points may change the gradient by up to a quarter, or by 0.04 × 10²¹ V/m² where it is small.", "Where the asymmetry is near 1, Vzz's sign and axis say little."]}, "run_times": {"this_property": ["r²SCAN single point with electric field gradients, 2 runs (10 atoms): 24 s (704 k-points) and 43 s (1,400 k-points) on 16 vCPUs (AMD EPYC).", "r²SCAN single point (10 atoms, 320 k-points): 25 s on 16 vCPUs (AMD EPYC).", "Together these used 25 vCPU-minutes."]}}